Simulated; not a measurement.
{"subject": "CdTe with Sb on 3.12% of the Te sites (4.5×10²⁰ cm⁻³)", "series": ["Dopants on 3.12% of the Te sites of CdTe (4.5×10²⁰ cm⁻³)", "Sb on Te in CdTe"], "host": {"name": "CdTe", "space_group": "F-43m", "conventional_vectors_ang": {"a": [6.517, 0.0, 0.0], "b": [0.0, 6.517, 0.0], "c": [0.0, 0.0, 6.517]}, "about": "Its lattice was relaxed beforehand in our DFT code, with r²SCAN+rVV10.", "conduction_edge_at": "Γ", "valence_edge_at": "Γ"}, "cell": {"about": "One neutral dopant in a periodic cell with the undoped lattice, so the dopants form an ordered array, all of them substitutional, with no pairs, clusters or compensating defects. It doesn't show whether so much can be dissolved, or how much of it would be active in a real sample. In particular, one neutral dopant can't form a negative DX centre by taking another's electron.", "formula": "Cd32Te31Sb", "nearest_dopants_apart_ang": 13.0, "vectors_ang": [[13.034, 0.0, 0.0], [0.0, 13.034, 0.0], [0.0, 0.0, 13.034]]}, "structure": {"method": "r²SCAN in VASP 6.6.1 (our patched build), on a k-mesh of 3×3×3, through Γ, with our own optimiser. PBEsol first relaxed 6 starts with no symmetry in a cell of 64 atoms: the dopant on its site, with its neighbours moved out or in, with a bond broken in either of two ways, and shaken. r²SCAN then relaxed the lowest few there, each with the symmetry that it nearly had, and the best once more with no symmetry and a bond stretched. A form with less symmetry is taken only if it's lower by about 0.03 eV. In r²SCAN, a dopant whose valence differs from the replaced atom's began with a moment, and unless one is given lost it, or was lower without it. A hybrid's own relaxation, which wasn't run, might trap a carrier that this leaves free.", "site": "Te site, beside 4 Cd", "point_group": "-43m", "keeps_the_site's_symmetry": true, "dopant's_move_ang": 0.0, "bonds_ang": ["Cd 2.746", "Cd 2.746", "Cd 2.746", "Cd 2.746"], "the_replaced_atom's_bonds_ang": ["Cd 2.822", "Cd 2.822", "Cd 2.822", "Cd 2.822"], "atoms_near_the_dopant_ang": ["Sb 0.000 0.000 0.000", "Cd -1.585 -1.585 -1.585", "Cd -1.585 1.585 1.585", "Cd 1.585 -1.585 1.585", "Cd 1.585 1.585 -1.585"]}, "lattice_strain": {"method": "r²SCAN in VASP 6.6.1 (our patched build): the doped cell's stress, less the undoped cell's and corrected for the plane waves' cutoff and the forces left on its atoms, over the host's stiffness. This is the strain that would free the cell, to first order, averaged over the dopant's orientations. It includes the free carriers' own effect. The bands below are at the undoped lattice, and the gap's further change is the undoped host's under this strain, in r²SCAN.", "known_error": "Against measured lattices, for 17 dopants in Si, Ge, diamond, GaAs, GaSb and two oxides, the median error in the strain over the dopants' density was 0.25 Å³, or 9%, with every sign right, which passed our check. In those oxides, Nb's in SrTiO₃ was 1% too large, and Sn's in In₂O₃ 37% too small. It has no layered host.", "mean_linear_strain_percent": -0.028, "linear_strain_over_the_dopants'_density_ang3": -0.63, "gap's_further_change_eV": 0.003}, "bands": {"method": "Each method is a self-consistent run in VASP 6.6.1 (our patched build) on the structure above, with a Gaussian smearing of 0.08 eV and no spin–orbit coupling. Our own script unfolds its orbitals by projecting them on the host's Bloch states. A doped cell's band edge is where most of the weight of the host's edge state has gone, so the dopant's own states may lie in the gap beyond it. Where the dopant splits degenerate states, an edge or valley is the mean of those that fold onto one k-point of the cell. Changes are from the same cell with no dopant, and an edge's own shift is against the mean potential at the cores of the host's atoms beyond the dopant's neighbours. A share on an atom is that of the weight within all the atoms' spheres. Carriers count as free where over half of their orbital (or 35%, if that gives a whole number of them) lies on the host's few states nearest the edge, or nearly all on its nearest dozen, and the edge itself holds some. Two filled orbitals that share one such state evenly count as one. The plane waves reach 330 eV, with the PAW files Cd_GW, Sb_GW and Te_GW. The undoped host's Fermi surface for that many carriers comes from fine k-meshes of its primitive cell, in the same method, at 0 K, and gives the rigid bands' values. The unfolded band's shift and slope at 4 pairs of k-points then give the values with the dopant, and those with the same carriers in a uniform background in its place. Those points lie away from the array's Bragg planes, on HSE06's surface for the nearest of 0.5, 1, 2 or 3 carriers in the cell. An ordered array also slows an orbital just by mixing in the host's states that it folds nearby, as a random alloy wouldn't. So the slope is divided by that which the same mixture of up to 14 of the nearest would have in the rigid bands. The Fermi level and the edges keep the array's repulsion between those states, except among nearly level ones, whose mean is taken. The optical mass is ne²/ε₀ωp², with ωp unscreened, so a measured plasma edge lies lower by about √ε∞. It has no enhancement by phonons. None of these functionals has the carriers' dynamical screening, which narrows a real doped crystal's gap, and only the hybrid has part of their exchange. The absorption edge is the lowest vertical transition that the carriers don't block, whether or not it's allowed, with no excitons or band tails. The band that holds no carriers is taken to shift as its edge does. The array folds host states near the valence edge onto each other, and the dopant's self-consistent potential mixes them. The scattering potential is the root-mean-square matrix element between those that first become nearly level, about 0.18 eV from the edge and 0.48 Å⁻¹ apart, times the cell's volume. Where a second band is nearly level at the same wavevector, the mean includes the element with it too, which may be zero by symmetry. In the Born approximation the rate of scattering between them goes as its square. It isn't a mobility, and says nothing of scattering between other states. It's left out where the dopant mixes them strongly with further levels. Levels are from the doped cell's valence edge, and their ranges are over the k-points that were run. The dopant's own are the states with over a quarter of their weight on it, within the energies that were looked at.", "known_error": "The masses missed our check against measured plasma energies: for 10 pairs of host and dopant, HSE06's median error was 32%, and the meta-GGAs' 19 to 34%. In HSE06, Mo in In₂O₃ got no mass, and counts as a miss. P in Ge was within 1%, Sn in In₂O₃ about 10% too light, C in GaAs 45% too heavy, and Nb in SrTiO₃ 65% too light. Two labs' masses for Al in ZnO themselves differ by a factor of 1.8. The rise of the absorption edge, or of the Fermi level over the valence edge, missed our check: for 10 donors in oxides and GaN, HSE06's was always above the measured one, by a median of 0.24 eV, or 82%, and the meta-GGAs' by 0.23 to 0.29 eV. It had the right order in 39 of the 41 pairs of one lab's samples that differ by over 0.05 eV. The gap's narrowing by carriers missed our check: for Si in β-Ga₂O₃ and Zn in GaAs, HSE06 gave only about 12% of that inferred from measurements, and the meta-GGAs about 5%. In our tests on F in ZnO and Al in Si, a cutoff of 620 eV with finer grids moved the meta-GGAs' change of gap, Fermi level and mass by at most 1%. For Al in 54 atoms of Si, a finer k-mesh moved HSE06's by 3%, 1% and under 1%. The array's shape matters. For 147 dopants in two shapes of cell, scaled to one concentration, r²SCAN's change of gap differed by a median of 0.012 eV (28% of it), and for one in ten by over 0.04 eV, or more than its own size. Between two shapes of cell, for 120 donors and acceptors in r²SCAN, the dopant's effect on the Fermi level differed by a median of 0.006 eV (2% of its depth), and for one in ten by over 0.04 eV (9%). Its effect on the mass differed by under 4% of the mass for nine in ten. ", "HSE06, a screened hybrid": {"k_mesh": "2×2×2, shifted off Γ", "spin": "It was run without spin.", "outcome": "Each dopant gives 1 free hole to the host's valence band, or 4.5×10²⁰ cm⁻³.", "undoped_gap_eV": 1.543, "gap_change_eV": -0.111, "conduction_edge": {"shift_eV": 0.055, "weight_kept_percent": 99, "on_the_dopant_percent": 1.6}, "valence_edge": {"shift_eV": 0.167, "weight_kept_percent": 82, "on_the_dopant_percent": 15.0, "split_between": [{"shift_eV": -0.357, "weight_percent": 17}, {"shift_eV": 0.167, "weight_percent": 82}]}, "free_holes": {"with_the_dopant": {"fermi_level_below_the_valence_edge_eV": 0.1, "fermi_level_below_the_conduction_edge_eV": 1.532, "optical_mass_in_electron_masses": 0.587, "unscreened_plasma_energy_eV": 1.03}, "undoped_in_a_uniform_background": {"gap_change_eV": 0.0, "fermi_level_below_the_valence_edge_eV": 0.133, "absorption_edge's_rise_eV": 0.243, "optical_mass_in_electron_masses": 0.582, "unscreened_plasma_energy_eV": 1.03}, "undoped_with_rigid_bands": {"fermi_level_below_the_valence_edge_eV": 0.131, "absorption_edge's_rise_eV": 0.241, "optical_mass_in_electron_masses": 0.584, "unscreened_plasma_energy_eV": 1.03, "states_at_the_fermi_level_per_eV_cm3": 5.2e+21}}, "band_at_the_fermi_surface": {"slope_over_the_undoped_band's": 1.0, "at_each_pair_of_k_points": [1.01, 1.01, 1.0, 0.97], "with_only_the_seven_nearest_put_down_to_the_array": 0.88, "with_the_array's_own_slowing": 0.72, "weight_kept_percent": 65, "on_the_dopant_percent": 19.0, "mostly_in_its_shell": "p", "on_the_replaced_atom_when_undoped_percent": 2.7}, "scattering_potential_for_holes_eV_ang3": 160.0, "dopant's_own_levels": [{"shell": "p", "lies": "in the valence band", "mean_eV": -0.45, "range_eV": [-0.45, -0.45], "filled_percent": 100, "on_the_dopant_percent": 33}], "energies_looked_at_eV": [-1.3, 3.9], "notes": ["The mass with the dopant is rough, and may change much with the cell, since the band keeps only 65% of its weight at the sampled k-points."]}, "r²SCAN, a meta-GGA": {"k_mesh": "6×6×6, shifted off Γ", "spin": "It was started with a moment, and lost it.", "outcome": "Each dopant gives 1 free hole to the host's valence band, or 4.5×10²⁰ cm⁻³.", "undoped_gap_eV": 1.208, "gap_change_eV": -0.085, "conduction_edge": {"shift_eV": 0.058, "weight_kept_percent": 99, "on_the_dopant_percent": 1.5}, "valence_edge": {"shift_eV": 0.143, "weight_kept_percent": 84, "on_the_dopant_percent": 14.0, "split_between": [{"shift_eV": -0.349, "weight_percent": 16}, {"shift_eV": 0.143, "weight_percent": 83}]}, "free_holes": {"with_the_dopant": {"fermi_level_below_the_valence_edge_eV": 0.097, "fermi_level_below_the_conduction_edge_eV": 1.22, "optical_mass_in_electron_masses": 0.61, "unscreened_plasma_energy_eV": 1.01}, "undoped_in_a_uniform_background": {"gap_change_eV": 0.014, "fermi_level_below_the_valence_edge_eV": 0.126, "absorption_edge's_rise_eV": 0.247, "optical_mass_in_electron_masses": 0.607, "unscreened_plasma_energy_eV": 1.01}, "undoped_with_rigid_bands": {"fermi_level_below_the_valence_edge_eV": 0.126, "absorption_edge's_rise_eV": 0.234, "optical_mass_in_electron_masses": 0.604, "unscreened_plasma_energy_eV": 1.02, "states_at_the_fermi_level_per_eV_cm3": 5.4e+21}, "rigid_bands'_change_with_spin_orbit_coupling": {"fermi_level's_depth_eV": 0.107, "optical_mass_percent": 9}}, "band_at_the_fermi_surface": {"slope_over_the_undoped_band's": 0.99, "at_each_pair_of_k_points": [1.0, 1.0, 1.0, 0.97], "with_only_the_seven_nearest_put_down_to_the_array": 0.88, "with_the_array's_own_slowing": 0.73, "weight_kept_percent": 67, "on_the_dopant_percent": 18.0, "mostly_in_its_shell": "p", "on_the_replaced_atom_when_undoped_percent": 2.6}, "scattering_potential_for_holes_eV_ang3": 140.0, "dopant's_own_levels": [{"shell": "p", "lies": "in the valence band", "mean_eV": -0.31, "range_eV": [-0.44, -0.15], "filled_percent": 98, "on_the_dopant_percent": 28}], "energies_looked_at_eV": [-1.2, 3.3], "notes": ["The mass with the dopant is rough, and may change much with the cell, since the band keeps only 67% of its weight at the sampled k-points."]}, "TASK, a meta-GGA made for band gaps": {"k_mesh": "6×6×6, shifted off Γ", "spin": "It was started with a moment, and lost it.", "outcome": "Each dopant gives 1 free hole to the host's valence band, or 4.5×10²⁰ cm⁻³.", "undoped_gap_eV": 1.981, "gap_change_eV": -0.106, "conduction_edge": {"shift_eV": 0.056, "weight_kept_percent": 99, "on_the_dopant_percent": 1.3}, "valence_edge": {"shift_eV": 0.162, "weight_kept_percent": 81, "on_the_dopant_percent": 15.0, "split_between": [{"shift_eV": -0.341, "weight_percent": 18}, {"shift_eV": 0.165, "weight_percent": 81}]}, "free_holes": {"with_the_dopant": {"fermi_level_below_the_valence_edge_eV": 0.092, "fermi_level_below_the_conduction_edge_eV": 1.967, "optical_mass_in_electron_masses": 0.624, "unscreened_plasma_energy_eV": 0.999}, "undoped_in_a_uniform_background": {"gap_change_eV": 0.016, "fermi_level_below_the_valence_edge_eV": 0.127, "absorption_edge's_rise_eV": 0.242, "optical_mass_in_electron_masses": 0.613, "unscreened_plasma_energy_eV": 1.01}, "undoped_with_rigid_bands": {"fermi_level_below_the_valence_edge_eV": 0.127, "absorption_edge's_rise_eV": 0.226, "optical_mass_in_electron_masses": 0.61, "unscreened_plasma_energy_eV": 1.01, "states_at_the_fermi_level_per_eV_cm3": 5.4e+21}}, "band_at_the_fermi_surface": {"slope_over_the_undoped_band's": 0.98, "at_each_pair_of_k_points": [0.99, 0.99, 0.99, 0.96], "with_only_the_seven_nearest_put_down_to_the_array": 0.85, "with_the_array's_own_slowing": 0.69, "weight_kept_percent": 63, "on_the_dopant_percent": 20.0, "mostly_in_its_shell": "p", "on_the_replaced_atom_when_undoped_percent": 2.6}, "scattering_potential_for_holes_eV_ang3": 160.0, "dopant's_own_levels": [{"shell": "p", "lies": "in the valence band", "mean_eV": -0.27, "range_eV": [-0.41, -0.15], "filled_percent": 98, "on_the_dopant_percent": 29}], "energies_looked_at_eV": [-1.3, 4.0], "notes": ["The mass with the dopant is rough, and may change much with the cell, since the band keeps only 63% of its weight at the sampled k-points."]}, "LAK, a meta-GGA made for gaps and bonding": {"k_mesh": "6×6×6, shifted off Γ", "spin": "It was started with a moment, and lost it.", "outcome": "Each dopant gives 1 free hole to the host's valence band, or 4.5×10²⁰ cm⁻³.", "undoped_gap_eV": 1.41, "conduction_edge": {"shift_eV": 0.056, "weight_kept_percent": 99, "on_the_dopant_percent": 1.5}, "valence_edge": {"shift_eV": 0.155, "weight_kept_percent": 81, "on_the_dopant_percent": 15.0, "split_between": [{"shift_eV": -0.332, "weight_percent": 18}, {"shift_eV": 0.155, "weight_percent": 81}]}, "free_holes": {"with_the_dopant": {"fermi_level_below_the_valence_edge_eV": 0.093, "fermi_level_below_the_conduction_edge_eV": 1.404, "optical_mass_in_electron_masses": 0.619, "unscreened_plasma_energy_eV": 1.0}, "undoped_in_a_uniform_background": {"gap_change_eV": 0.007, "fermi_level_below_the_valence_edge_eV": 0.125, "absorption_edge's_rise_eV": 0.238, "optical_mass_in_electron_masses": 0.612, "unscreened_plasma_energy_eV": 1.01}, "undoped_with_rigid_bands": {"fermi_level_below_the_valence_edge_eV": 0.126, "absorption_edge's_rise_eV": 0.231, "optical_mass_in_electron_masses": 0.61, "unscreened_plasma_energy_eV": 1.01, "states_at_the_fermi_level_per_eV_cm3": 5.5e+21}}, "band_at_the_fermi_surface": {"slope_over_the_undoped_band's": 0.98, "at_each_pair_of_k_points": [0.99, 0.99, 0.99, 0.96], "with_only_the_seven_nearest_put_down_to_the_array": 0.86, "with_the_array's_own_slowing": 0.7, "weight_kept_percent": 64, "on_the_dopant_percent": 19.0, "mostly_in_its_shell": "p", "on_the_replaced_atom_when_undoped_percent": 2.6}, "scattering_potential_for_holes_eV_ang3": 150.0, "dopant's_own_levels": [{"shell": "p", "lies": "in the valence band", "mean_eV": -0.27, "range_eV": [-0.42, -0.14], "filled_percent": 98, "on_the_dopant_percent": 29}], "energies_looked_at_eV": [-1.2, 3.3], "notes": ["The mass with the dopant is rough, and may change much with the cell, since the band keeps only 64% of its weight at the sampled k-points."]}}, "run_times": ["PBEsol relaxation of a doped cell in VASP, 6 runs (64 atoms): 357 to 1,212 s each on 8 vCPUs (AMD EPYC, Intel Xeon).", "r²SCAN relaxation of a doped cell in VASP, 3 runs (64 atoms): 691 to 8,406 s each on 32 vCPUs (AMD EPYC, Intel Xeon).", "r²SCAN bands of the doped cell in VASP, 2 runs (64 atoms): 1,171 to 2,627 s each on 32 vCPUs (AMD EPYC).", "r²SCAN stress of the doped cell in VASP (64 atoms): 2,546 s on 32 vCPUs (AMD EPYC).", "r²SCAN stress of the undoped cell in VASP (64 atoms): 1,179 s on 32 vCPUs (AMD EPYC).", "r²SCAN bands of the undoped cell in VASP (64 atoms): 1,021 s on 32 vCPUs (AMD EPYC).", "r²SCAN bands of the undoped cell with carriers in a uniform background in VASP (64 atoms): 1,431 s on 32 vCPUs (Intel Xeon).", "TASK bands of the doped cell in VASP (64 atoms): 1,291 s on 32 vCPUs (AMD EPYC).", "TASK bands of the undoped cell in VASP (64 atoms): 890 s on 32 vCPUs (AMD EPYC).", "TASK bands of the undoped cell with carriers in a uniform background in VASP (64 atoms): 1,110 s on 32 vCPUs (AMD EPYC).", "LAK bands of the doped cell in VASP (64 atoms): 1,923 s on 32 vCPUs (Intel Xeon).", "LAK bands of the undoped cell in VASP (64 atoms): 1,270 s on 32 vCPUs (AMD EPYC).", "LAK bands of the undoped cell with carriers in a uniform background in VASP (64 atoms): 997 s on 32 vCPUs (Intel Xeon).", "HSE06 bands of the doped cell in VASP (64 atoms): 8,194 s on 32 vCPUs (Intel Xeon).", "HSE06 bands of the undoped cell in VASP (64 atoms): 6,530 s on 32 vCPUs (Intel Xeon).", "HSE06 bands of the undoped cell with carriers in a uniform background in VASP (64 atoms): 6,191 s on 32 vCPUs (Intel Xeon)."]}